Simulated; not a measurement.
{"formula": "SrMg2Zn2Ga2", "space_group": "R-3m", "property": "relaxed structure and formation energy", "method": {"name": "r²SCAN", "program": "dft", "known_error": "On alloys and other crystals with few anions or none in our tests, it missed measured formation enthalpies by 0.05 eV per atom and volumes by 1.5% on average. Its competing phases and elements may have used any of our builds. Put on one zero, their energies agreed within 0.13 meV per atom in nine of ten, but about one magnetic run in fifty ended in another state."}, "notes": ["A learned potential took the relaxation's first steps, and DFT finished it. No distortion of lower symmetry was looked for, except any that an order of spins or orbitals brings, so the crystal may be unstable against one.", "The hull is built from a list of measured and predicted phases of these elements, in the same method. Most of those were relaxed by a learned potential and then loosely by DFT, which in a few left the potential's cell as it was.", "The states at the Fermi level are averaged over about 0.1 eV.", "Our list of phases has no other structure of this formula, so none was compared."], "values": {"formation_energy_eV_per_atom": -0.327, "energy_above_hull_meV_per_atom": 12, "cohesive_energy_eV_per_atom": 2.3, "band_gap_eV": 0.0, "states_at_fermi_level_per_eV_per_atom": 0.24, "unenhanced_sommerfeld_coefficient_mJ_per_K2_per_mol_of_atoms": 0.57, "density_g_per_cm3": 4.55, "volume_Å3_per_atom": 21.2, "magnetic_order": "none", "dimensions_of_bonding": 3, "is_polar": false, "nearest_neighbours_Å": {"Zn–Ga": 2.54, "Mg–Zn": 2.84, "Sr–Ga": 3.41}, "neighbours": {"Sr": "6 Ga at 3.41 Å, 6 Zn at 3.45 Å and 2 Mg at 3.63 Å", "Mg": "3 Zn at 2.84 Å, 4 Ga (3 at 2.87 and 1 at 2.99 Å), 3 Mg at 3.02 Å and 1 Sr at 3.63 Å", "Zn": "3 Ga at 2.54 Å, 3 Mg at 2.84 Å and 3 Sr at 3.45 Å", "Ga": "3 Zn at 2.54 Å, 4 Mg (3 at 2.87 and 1 at 2.99 Å) and 3 Sr at 3.41 Å"}, "lowest_mixture_of_other_formulas": [{"formula": "MgZn2", "space_group": "P6_3/mmc", "share_of_atoms": 0.429, "formation_energy_eV_per_atom": -0.165, "structure_is_from": "the Materials Project"}, {"formula": "SrMg2Ga2", "space_group": "I4/mmm", "share_of_atoms": 0.357, "formation_energy_eV_per_atom": -0.39, "structure_is_from": "OQMD"}, {"formula": "SrGa2", "space_group": "P6/mmm", "share_of_atoms": 0.214, "formation_energy_eV_per_atom": -0.602, "structure_is_from": "the Materials Project"}], "energy_above_that_mixture_meV_per_atom": 12}, "structure": {"cell": {"a": 4.39, "c": 26.678}, "sites": [["Sr", "3a", 0, 0, 0], ["Mg", "6c", 0, 0, 0.1359], ["Zn", "6c", 0, 0, 0.4213], ["Ga", "6c", 0, 0, 0.2479]], "relaxed_in": "r²SCAN", "before_relaxation": {"source": "a calculated one from the Alexandria database", "space_group": "R-3m", "cell": {"a": 4.441, "c": 26.684}, "sites": [["Sr", "3a", 0, 0, 0], ["Mg", "6c", 0, 0, 0.1367], ["Zn", "6c", 0, 0, 0.421], ["Ga", "6c", 0, 0, 0.249]]}}, "notes_on_the_results": {"notes": ["The formation energy is relative to fcc Sr (ferromagnetic in r²SCAN, unlike the real metal; the moments lower that metal by about 8 meV per Sr atom), hcp Mg, hcp Zn and α-Ga.", "No moments survive from a start with parallel spins.", "Its electrons could fill whole bands, but these overlap the next by at least 1.42 eV."]}, "run_times": {"relaxation_and_ground_state": ["The learned potential PET-MAD, first guess at the structure, which DFT may not use (7 atoms): 15 s on 4 vCPUs (AMD EPYC).", "r²SCAN single point, 4 runs (7 atoms): from 7 s (256 k-points, light settings) to 13 s (722 k-points) on 4 vCPUs (AMD EPYC), summing to 40 s.", "r²SCAN relaxation (7 atoms, 338 k-points, 4 steps): 8 s on 16 vCPUs (AMD EPYC).", "r²SCAN single point with band energies (7 atoms, 392 k-points, bands at 156 k-points): 19 s on 4 vCPUs (AMD EPYC).", "Together these used 7.1 vCPU-minutes."]}}